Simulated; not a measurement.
{"formula": "CaAl2O4", "space_group": "Pnma", "property": "barrier to an ion's migration", "of": {"ion": "O", "charge": -2, "mechanism": "vacancy", "path": "the easiest that leads in all three directions"}, "method": {"name": "r²SCAN in a supercell, on paths from nudged elastic bands in the learned potential PET-MAD", "program": "The DFT code, with UPET 0.3.1 and ASE 3.30 for the paths", "known_error": "For doubly charged ions in crystals without moments we have compared only four barriers with measurements, which plain r²SCAN missed by 0.1 to 0.3 eV, three of them too low."}, "notes": ["The barrier is the least energy, above the lowest form of one isolated vacancy, at which the hops that were found join into one network in three directions. The energy to make the vacancy, its binding to other defects, and zero-point motion are left out.", "The supercell has 84 atoms and repeats every 8.6 Å, with the crystal's lattice held. The vacancy is made by removing O²⁻, against a uniform background charge, so no polaron goes with it.", "The potential's own figures come from structures that the learned potential PET-MAD relaxed and DFT didn't. The potential was trained on r²SCAN, and has no notion of charge.", "Within one search, any second potential only recalculates the energies, with no atom moved, and its figures aren't given here.", "An element's sites are numbered in the order in which the structure lists them.", "The search follows a limited number of forms and hops, and can miss a lower path.", "Fixed settings of the search for hops, unless a run says otherwise: BFGS relaxes the defect's forms to 0.015 eV/Å or for 150 steps, whichever comes first. Each hop is first relaxed halfway along, in up to 5 of the roomiest ways past the atoms in between. Only hops that may bear on a barrier, and a few more, get a band, by one of those ways. Another way gets one only if its middle lies below that band's top, so a lower way can be missed. A band starts with 5 to 9 images between its ends, and has springs of 1 eV/Å² and the improved tangent. FIRE moves it to 0.3 eV/Å or for 25 steps, and then, with its top image climbing and looser limits for the others, to 0.04 eV/Å or for 80 steps. A band that passes a resting place is split there. A top image that hasn't settled is then moved on its own, by BFGS. A hop is given up if its ends relax to other places, if over 0.12 eV/Å is left on its top image, or if an atom jumps over 2.2 Å between images. In a larger cell BFGS relaxes each form and saddle to 0.01 eV/Å or for 110 steps, with a saddle kept from moving along its unstable mode, or along its band if none is found. It counts as lost there if its fastest atom's distance to one of its 4 nearest neighbours changes by over 0.3 Å. Any band still running 120 minutes into the search is stopped, and so is any relaxation at 180 minutes.", "Fixed settings of the denser bands in PET-MAD: up to 12 hops that still have no saddle, and may decide the easiest path or the barrier that was asked for, get such bands from two starts, and keep the lower. Those have 7 to 35 images between their ends, whatever number the run has set, and springs of 5 eV/Å². FIRE moves them whole for up to 250 steps, and only then do their top images climb, by BFGS. They are given up 220 minutes into the search, and in this potential the search's other two limits on time are 180 minutes longer than usual.", "Fixed settings of DFT's correction of a hop: it takes up to 10 quasi-Newton steps, which start from the potential's force constants and move no atom over 0.2 Å. They end once the next is predicted to change the energy by under 0.02 eV, or 0.06 after the last that is allowed, and that change is added. A saddle whose first forces reach 0.15 eV/Å (rms) is also tested by a step off it, if any step is left.", "The remaining notes are on the crystal's structure and ground state.", "The measured crystal that matches it was made under high pressure, and may be only metastable at normal pressure.", "A real form can lie above another if it is made at high pressure or temperature. DFT can also misrank two forms, as r²SCAN puts rutile above anatase, and hcp Co above bcc.", "The gap in r²SCAN is typically 20 to 30% too narrow, by our tests."], "caution": "Some of these results are doubtful; see the notes after them.", "values": {"barrier_in_all_three_directions_eV": 1.43, "hops_calculated_in_DFT": [{"between": "O1 and O1", "length_Å": 2.48, "saddle_above_the_lowest_form_eV": 0.92}, {"between": "O1 and O3", "length_Å": 2.8, "direction": "in the ac plane", "saddle_above_the_lowest_form_eV": 1.2}, {"between": "O1 and O4", "length_Å": 2.66, "saddle_above_the_lowest_form_eV": 1.34}, {"between": "O3 and O4", "length_Å": 2.55, "direction": "in the ac plane", "saddle_above_the_lowest_form_eV": 1.43}], "energy_above_the_lowest_form_eV": {"O1": 0.0, "O3": 0.08, "O4": 0.54, "O2": 1.35}, "neighbours_of_the_moving_ion": {"at_the_limiting_saddle": "2 Al at 1.68 Å and 4 O at 2.46 to 2.50 Å", "nearest_other_atom_there": "Al at 2.64 Å", "nearest_Al_there_had_they_not_moved": "1.44 Å", "nearest_Al_when_it_is_on_its_lattice_site": "3 at 1.91 to 1.95 Å"}, "by_the_learned_potential_alone": {"barrier_in_all_three_directions_without_size_correction_eV": null, "energies_along_the_limiting_hop_without_size_correction_eV": [0.07, 0.85, 1.67, 2.43, 1.98, 1.17, 0.23], "limiting_hop_bows_by_Å": 0.2}}, "structure": {"cell": {"a": 8.907, "b": 2.867, "c": 10.314}, "sites": [["Ca", "4c", 0.2421, 0.25, 0.1559], ["Al", "4c", 0.0617, 0.25, 0.3891], ["Al", "4c", 0.0814, 0.25, 0.8973], ["O", "4c", 0.0774, 0.25, 0.5719], ["O", "4c", 0.2968, 0.25, 0.8466], ["O", "4c", 0.3857, 0.25, 0.5196], ["O", "4c", 0.4738, 0.25, 0.2845]], "relaxed_in": "r²SCAN", "starting_structure": "a measured one from the Crystallography Open Database"}, "ground_state": {"method": "r²SCAN", "program": "dft", "energy_above_hull_meV_per_atom": 32, "magnetic_order": "none"}, "notes_on_the_results": {"notes": ["As the potential relaxes it in this supercell, without DFT, the vacancy is lowest at O1. It is 0.07 eV higher at O3, 0.23 eV higher at O4 and 0.36 eV higher at O2.", "The barrier isn't corrected for the strain between the defect and its periodic copies, which is often worth 0.1 eV. The potential's correction, from a cell of 168 atoms (12.4 Å), wasn't applied, since the potential misses r²SCAN's energy for a form or saddle here by over 0.2 eV. With the larger cell's energies, the potential's own barrier would go from 2.43 to 1.61 eV. No elastic band was run there, and its forms and saddles were only relaxed again, so one of them may have turned into another.", "On the potential's vacancy and saddle, r²SCAN found forces of 0.96 eV/Å (rms). Relaxing them in r²SCAN moved atoms by up to 0.52 Å. That took 5 steps for the vacancy and 1 step for the saddle.", "Of 22 candidate hops, the potential has a finished band for 9. The search dropped 5 of the 22 beforehand, for lying over about 8 eV halfway or for sliding to another resting place. With no correction for the cell's size, it has the limiting hop's top at 2.43 eV. The lowest hops that this calculation left to the potential are one from O3 to O3, of 2.52 Å, with its top at 2.57 eV; one from O3 to O2, of 2.81 Å, at 2.91 eV; one from O3 to O4, of 2.78 Å, at 3.20 eV. Those with no finished band include one from O4 to O2, of 2.84 Å, whose roughly relaxed middle lies at 3.59 eV.", "The easiest path, which crosses the crystal along b, takes 0.92 eV, by a calculation that rests partly on structures which only the potential relaxed.", "The potential's own barrier has no value, since the top of a hop that may decide the barrier changes from 1.79 to 1.00 eV between supercells of 84 and 168 atoms. Taken as they stand, its energies give 2.43 eV in this supercell.", "The remaining notes are on the crystal's structure and ground state.", "The crystal lies 32 meV per atom above another structure of this formula, one from the Materials Project in space group P2_1/m."]}, "run_times": {"this_property": ["The learned potential PET-MAD, relaxations and nudged elastic bands for a vacancy's hops, then single points of the smaller cell in PET-OMat (83 atoms, at least 9 paths, minima and saddles relaxed again with 167 atoms): 5.7 min on 16 vCPUs (AMD EPYC).", "The learned potential PET-MAD, finite-difference Hessian to precondition DFT's steps, 8 runs (83 atoms): 73 s to 2.4 min each on 4 vCPUs (AMD EPYC), summing to 15 min.", "r²SCAN single point, 36 runs (83 atoms, 1 k-point, charged cell): 12 to 23 s each on 4 vCPUs, summing to 10 min.", "Together these used 3.2 vCPU-hours."]}}